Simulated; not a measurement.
{"series": "Reduction of M(V) with 4 × fluoride, at a net charge of −2, to M(IV), with a proton for each electron", "what_changes": "the element M", "about": "These values are gathered from the members' own records, and the series may have further members that aren't given here. A pair of members is compared in the methods that have both. The methods disagree on it if two put it in opposite orders, each by more than any stated margin, and it's otherwise too close to tell if one is within that margin. Signs are counted likewise. A percentage is null where the mean size is within the margin. Agreement between methods doesn't show that they're right.", "quantities": [{"quantity": "standard potential against the hydrogen electrode, in V, with 12 outer waters", "methods_and_checks": ["Single points in def2-TZVPD and SMD water, with any CCSD(T) in a local approximation (DLPNO) and near its basis limit, on B3LYP-D4's structures and vibrations of the lowest forms that a learned potential proposed, at 25 °C. Any CCSD(T) has ωB97M-V's outer waters. All methods share their arrangements, which scatter by about 6 kJ/mol a solute, so small differences between members may be chance. Against 76 potentials that were measured, or follow from measured constants, ωB97M-V's values with 12 outer waters were 0.20 V off on average (34% of their mean size), with a mean error of +0.12. The other methods' average misses were: PBE0-D3(BJ) 0.19, r²SCAN-D4 0.31, CCSD(T) 0.08 (on 12). Between like-charged cases that differ only in the ion or the ligand, the 104 changes were off by 35% of their measured mean size, and 96% of the 83 of 0.2 V or more had the right sign. Within one oxidation state, the 46 changes were off by 14% of their measured mean size, and 100% of the 35 of 0.2 V or more had the right sign. The check of ωB97M-V, whose marks were 0.3 V, 50% and 85%, was passed."], "members": [{"member": "V", "note": "[VOF₄(OH)]²⁻ + H⁺ + e⁻ ⇌ [VOF₄(H₂O)]²⁻.", "ωB97M-V": 1.63, "PBE0-D3(BJ)": 1.43, "r²SCAN-D4": 0.85}, {"member": "Mo", "note": "[MoOF₄(OH)]²⁻ + H⁺ + e⁻ ⇌ [MoF₄(OH)₂]²⁻.", "ωB97M-V": -0.18, "PBE0-D3(BJ)": -0.25, "r²SCAN-D4": -0.54}], "agreement": {"margin": 0.05, "all methods": {"on_each_member's_sign": {"agree": 2, "disagree": 0}, "on_each_pair's_order": {"agree": 1, "disagree": 0}}, "PBE0-D3(BJ) against ωB97M-V": {"on_each_member's_sign": {"agree": 2, "disagree": 0}, "on_each_pair's_order": {"agree": 1, "disagree": 0}, "mean_difference": -0.135, "mean_absolute_difference_as_percent_of_the_mean_size": 14.9, "mean_absolute_difference_in_changes_between_members_as_percent_of_their_mean_size": 7.2}, "r²SCAN-D4 against ωB97M-V": {"on_each_member's_sign": {"agree": 2, "disagree": 0}, "on_each_pair's_order": {"agree": 1, "disagree": 0}, "mean_difference": -0.57, "mean_absolute_difference_as_percent_of_the_mean_size": 63.0, "mean_absolute_difference_in_changes_between_members_as_percent_of_their_mean_size": 23.2}}}, {"quantity": "standard potential against the hydrogen electrode, in V, with no outer waters", "methods_and_checks": ["Single points in def2-TZVPD and SMD water, with any CCSD(T) in a local approximation (DLPNO) and near its basis limit, on B3LYP-D4's structures and vibrations of the lowest forms that a learned potential proposed, at 25 °C. Each species' form was chosen by ωB97M-V, allowing for outer waters, and so needn't be its lowest without them, or in another method. Against 76 potentials that were measured, or follow from measured constants, ωB97M-V's values with no outer waters were 0.47 V off on average (83% of their mean size), with a mean error of +0.43. The other methods' average misses were: PBE0-D3(BJ) 0.36, r²SCAN-D4 0.27, LC-ωPBE-D3(BJ) 0.44, CCSD(T) 0.29 (on 12). Between like-charged cases that differ only in the ion or the ligand, the 104 changes were off by 29% of their measured mean size, and 99% of the 83 of 0.2 V or more had the right sign. Within one oxidation state, the 46 changes were off by 18% of their measured mean size, and 100% of the 35 of 0.2 V or more had the right sign. The check of ωB97M-V, whose marks were 0.3 V, 50% and 85%, was missed."], "members": [{"member": "V", "note": "[VOF₄(OH)]²⁻ + H⁺ + e⁻ ⇌ [VOF₄]²⁻ + H₂O.", "ωB97M-V": 1.56, "PBE0-D3(BJ)": 1.41, "r²SCAN-D4": 0.68, "LC-ωPBE-D3(BJ)": 1.61}, {"member": "Mo", "note": "[MoOF₄(OH)]²⁻ + H⁺ + e⁻ ⇌ [MoF₄(OH)₂]²⁻.", "ωB97M-V": -0.21, "PBE0-D3(BJ)": -0.31, "r²SCAN-D4": -0.6, "LC-ωPBE-D3(BJ)": -0.14}], "agreement": {"margin": 0.05, "all methods": {"on_each_member's_sign": {"agree": 2, "disagree": 0}, "on_each_pair's_order": {"agree": 1, "disagree": 0}}, "PBE0-D3(BJ) against ωB97M-V": {"on_each_member's_sign": {"agree": 2, "disagree": 0}, "on_each_pair's_order": {"agree": 1, "disagree": 0}, "mean_difference": -0.125, "mean_absolute_difference_as_percent_of_the_mean_size": 14.1, "mean_absolute_difference_in_changes_between_members_as_percent_of_their_mean_size": 2.8}, "r²SCAN-D4 against ωB97M-V": {"on_each_member's_sign": {"agree": 2, "disagree": 0}, "on_each_pair's_order": {"agree": 1, "disagree": 0}, "mean_difference": -0.635, "mean_absolute_difference_as_percent_of_the_mean_size": 71.8, "mean_absolute_difference_in_changes_between_members_as_percent_of_their_mean_size": 27.7}, "LC-ωPBE-D3(BJ) against ωB97M-V": {"on_each_member's_sign": {"agree": 2, "disagree": 0}, "on_each_pair's_order": {"agree": 1, "disagree": 0}, "mean_difference": 0.06, "mean_absolute_difference_as_percent_of_the_mean_size": 6.8, "mean_absolute_difference_in_changes_between_members_as_percent_of_their_mean_size": 1.1}}}]}